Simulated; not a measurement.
{"formula": "KNO3", "space_group": "Pnma", "property": "relaxed structure and formation energy", "method": {"name": "r²SCAN", "program": "dft", "known_error": "On oxides and halides in our tests, it missed measured formation enthalpies by 0.07 eV per atom and volumes by 1% on average. Its competing phases and elements may have used any of our builds. Put on one zero, their energies agreed within 0.13 meV per atom in nine of ten, but about one magnetic run in fifty ended in another state."}, "notes": ["A learned potential took the relaxation's first steps, and DFT finished it. No distortion of lower symmetry was looked for, except any that an order of spins or orbitals brings, so the crystal may be unstable against one.", "The hull is built from a list of measured and predicted phases of these elements, in the same method. Most of those were relaxed by a learned potential and then loosely by DFT, which in a few left the potential's cell as it was.", "A label such as O1 counts that element's sites, in the structure's order.", "The formation energy is relative to bcc K, N₂ molecules and O₂ molecules.", "The relaxed crystal is itself among the listed phases, one from the Materials Project.", "The gap in r²SCAN is typically 20 to 30% too narrow, by our tests."], "structure": {"cell": {"a": 7.464, "b": 5.573, "c": 6.733}, "sites": [["K", "4c", 0.0149, 0.25, 0.1887], ["N", "4c", 0.153, 0.25, 0.6308], ["O", "4c", 0.0548, 0.25, 0.7807], ["O", "8d", 0.2011, 0.0554, 0.5531]], "relaxed_in": "r²SCAN", "before_relaxation": {"source": "a calculated one from the Materials Project", "space_group": "Pnma", "cell": {"a": 7.428, "b": 5.563, "c": 6.713}, "sites": [["K", "4c", 0.0167, 0.25, 0.189], ["N", "4c", 0.1523, 0.25, 0.6302], ["O", "4c", 0.0534, 0.25, 0.7817], ["O", "8d", 0.2007, 0.0539, 0.5516]]}}, "values": {"formation_energy_eV_per_atom": -1.057, "energy_above_hull_meV_per_atom": 0, "cohesive_energy_eV_per_atom": 3.89, "band_gap_eV": 3.97, "gap_is_direct": false, "least_direct_gap_eV": 3.98, "density_g_per_cm3": 2.4, "volume_Å3_per_atom": 14.0, "magnetic_order": "none", "dimensions_of_bonding": 3, "is_polar": false, "nearest_neighbours_Å": {"N–O": 1.25, "K–O": 2.76}, "neighbours": {"K": "11 O at 2.76 to 3.05 Å", "N": "3 O (1 at 1.25 and 2 at 1.26 Å)", "O1": "1 N at 1.25 Å and 3 K (1 at 2.76 and 2 at 2.84 Å)", "O2": "1 N at 1.26 Å and 4 K at 2.87 to 3.05 Å"}, "shortest_distances_of_other_pairs_Å": {"K–N": 3.15, "K–K": 3.78}, "lowest_mixture_of_other_formulas": [{"formula": "K2(NO2)(NO3)", "space_group": "P1", "share_of_atoms": 0.9, "formation_energy_eV_per_atom": -1.013, "structure_is_from": "Alexandria"}, {"formula": "O2", "space_group": "C2/m", "share_of_atoms": 0.1, "formation_energy_eV_per_atom": -0.028, "structure_is_from": "the Materials Project"}], "energy_above_that_mixture_meV_per_atom": -142}, "measured": ["Measured: cohesive energy 1804.1 kJ/mol (enthalpy of atomisation at 298 K).", "Measured: cohesive energy 1804.1 kJ/mol (enthalpy of atomisation at 298.15 K).", "Measured: density 2.1 g/cm³ (298 K).", "Measured: density 2.11 g/cm³ (orthorhombic, 298 K).", "Measured: density 2.11 g/cm³ (saltpeter, 283.8 K).", "Measured: formation enthalpy -492.5 kJ/mol (298 K).", "Measured: formation enthalpy -1.025 eV/atom (298.15 K, National Bureau of Standards evaluation of thermochemical measurements).", "Measured: volume 15.96 Å³/atom (298 K, diffraction)."], "notes_on_the_results": {"notes": ["Another structure of this formula, a measured one (COD 2104621) in space group R3m, lies 1 meV per atom above the crystal, which counts as a tie, and its volume is about 8% larger.", "No moments survive from a start with parallel spins.", "The band gap is indirect, from a point near k = (0.27, 0, 0) to Γ. At their nearest, the two edges' k-points lie 0.22 Å⁻¹ apart. The least direct gap lies at Γ. Here k is in the reciprocal axes of the conventional cell."]}, "run_times": {"relaxation_and_ground_state": ["The learned potential PET-MAD, first guess at the structure, which DFT may not use (20 atoms): 15 s on 4 vCPUs (Intel Xeon).", "r²SCAN single point, 2 runs (20 atoms): 13 s (36 k-points, spin-polarised) and 18 s (144 k-points) on 4 vCPUs (AMD EPYC).", "r²SCAN relaxation (20 atoms, 36 k-points, 5 steps): 12 s on 4 vCPUs (AMD EPYC).", "r²SCAN single point with band energies, 2 runs (20 atoms, 36 k-points): 9 s (bands at 73 k-points) and 9 s (bands at 40 k-points) on 16 vCPUs (AMD EPYC).", "r²SCAN single point with band energies (20 atoms, 36 k-points, bands at 16 k-points): 8 s on 4 vCPUs (AMD EPYC).", "Together these used 9.2 vCPU-minutes."]}}